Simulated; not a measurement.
{"formula": "BaY2ZnO5", "space_group": "Pnma", "property": "relaxed structure and ground state", "method": {"name": "r²SCAN+D4", "program": "dft", "in_general": "The crystal is relaxed with density functional theory in a plane-wave PAW code, using r²SCAN+D4, with spin. That is r²SCAN, a meta-GGA functional, with the D4 correction for dispersion forces. DFT starts from a learned potential's guess (PET-MAD or PET-OMat) where that lies near the starting structure, and from the starting structure too where the guess goes far. A few collinear magnetic orders are tried wherever a moment survives, and the relaxation keeps the starting symmetry unless such an order lowers it. All this is at 0 K, for perfectly ordered crystals, without zero-point energy, spin–orbit coupling or a Hubbard U. D4 adds an attraction between pairs of atoms, whose strength goes by their elements, their numbers of neighbours and their estimated charges, and a term for triples. For many elements the pairs' strength can change abruptly with the number of neighbours, which put steps of up to 40 meV per atom in the energies of their measured crystals as we scaled the cells. Such steps turned up with Be, Na, Mg, K, Ca, Cr, Mn, Fe, Co, Ni, Rb, Sr, Tc, Ru, Pd, In, Sn, Cs, Ba, Eu, Re, Os, Tl and Pb, though seldom with some of them. Smaller ones, of up to about 7 meV per atom, also turned up with some of the other elements, most often Mo and W."}, "notes": ["The dispersion term of r²SCAN+D4 can change abruptly with an atom's number of neighbours. As we scaled measured crystals' cells, this put steps of up to 10 meV per atom in the energies of some with Ba. We didn't check this crystal or its elements' references for such a step. One could make its cell and energy wrong."], "structure": {"cell": {"a": 12.299, "b": 5.697, "c": 7.053}, "sites": [["Ba", "4c", 0.1002, 0.25, 0.077], ["Y", "4c", 0.2078, 0.25, 0.6201], ["Y", "4c", 0.4255, 0.25, 0.8996], ["Zn", "4c", 0.3495, 0.25, 0.3088], ["O", "4c", 0.3994, 0.25, 0.574], ["O", "8d", 0.0655, 0.503, 0.6663], ["O", "8d", 0.2248, 0.4984, 0.3583]], "relaxed_in": "r²SCAN+D4", "starting_structure": "a measured one from the Crystallography Open Database", "before_relaxation": {"space_group": "Pnma", "cell": {"a": 12.324, "b": 5.706, "c": 7.068}, "sites": [["Ba", "4c", 0.0996, 0.25, 0.0767], ["Y", "4c", 0.2063, 0.25, 0.622], ["Y", "4c", 0.4266, 0.25, 0.8956], ["Zn", "4c", 0.3495, 0.25, 0.3058], ["O", "4c", 0.394, 0.25, 0.575], ["O", "8d", 0.063, 0.513, 0.667], ["O", "8d", 0.243, 0.52, 0.355]]}}, "values": {"volume_Å3_per_atom": 13.73, "density_g_per_cm3": 6.19, "formation_energy_eV_per_atom": -3.214, "band_gap_eV": 3.67, "least_direct_gap_eV": 3.67, "magnetic_order": "none"}, "measured": ["Measured at an unlisted temperature: a = 12.324 Å, b = 5.706 Å and c = 7.068 Å (Michel and Raveau, Journal of Solid State Chemistry, 1983; COD 1001250). The relaxed volume is 0.6% smaller. In the measured cell, the relaxed fractional coordinates put every atom within 0.26 Å of its measured place."], "notes_on_the_results": {"notes": ["Relaxed BaY₂ZnO₅: space group Pnma, 36 atoms in the primitive cell, 13.73 Å³ per atom, 6.19 g/cm³", "Neighbours: Ba has 11 O at 2.69 to 3.26 Å and 1 Zn at 3.19 Å. Y1 and Y2 have 7 O at 2.29 to 2.38 Å and 1 Zn at 2.80 to 3.03 Å. Zn has 5 O (1 at 1.97, 2 at 2.02 and 2 at 2.12 Å) and 2 Y at 2.80 and 3.03 Å [ZnO₅ square pyramid]. O1 has 1 Zn at 1.97 Å, 2 Y at 2.32 and 2.38 Å and 3 Ba (1 at 2.69 and 2 at 2.85 Å). O2 and O3 have 1 Zn at 2.02 to 2.12 Å, 3 Y at 2.29 to 2.36 Å and 2 Ba at 2.88 to 3.26 Å. The shortest Y–Y distance is 3.32 Å, Ba–Y 3.48 Å and Ba–Ba 3.92 Å.", "DFT ends in this structure both from the starting structure and from a learned potential's guess.", "Formation energy: −3.214 eV per atom, from bcc Ba (space group Im-3m), hcp Y (space group P6_3/mmc, ferromagnetic in r²SCAN+D4, unlike the real metal; the moments lower it by about 40 meV per atom), hcp Zn (space group P6_3/mmc) and O₂ molecules.", "Magnetism: no moments survive from a start with parallel spins.", "Band gap (r²SCAN+D4): 3.67 eV, direct, at Γ."]}, "run_times": {"this_calculation": ["The learned potential PET-MAD, first guess at the structure, which DFT may not use (36 atoms): 11 s on 4 vCPUs (Intel Xeon).", "r²SCAN+D4 single point, 3 runs (36 atoms): from 18 s (80 k-points) to 34 s (24 k-points, spin-polarised) on 16 vCPUs (AMD EPYC), summing to 75 s.", "r²SCAN+D4 relaxation, 2 runs (36 atoms, 5 steps): 12 s (24 k-points) and 16 s (18 k-points) on 16 vCPUs.", "r²SCAN+D4 single point with band energies, 3 runs (36 atoms, 24 k-points): from 8 s (bands at 12 k-points) to 17 s (bands at 58 k-points) on 16 vCPUs (AMD EPYC), summing to 36 s.", "r²SCAN+D4 single point with band energies (36 atoms, 24 k-points, bands at 6 k-points): 18 s on 4 vCPUs (AMD EPYC).", "Together these used 39 vCPU-minutes."]}}